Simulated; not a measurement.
{"formula": "TlBr", "space_group": "Pm-3m", "property": "relaxed structure and formation energy", "method": {"name": "r²SCAN+rVV10", "program": "our DFT code", "known_error": "On compounds with a large volume per atom in our tests, it missed measured formation enthalpies by 0.06 eV per atom and volumes by 1.7% on average. Its competing phases and elements may have used any of our builds. Put on one zero, their energies agreed within 0.13 meV per atom in nine of ten, but about one magnetic run in fifty ended in another state."}, "notes": ["A learned potential took the relaxation's first steps, and DFT finished it. No distortion of lower symmetry was looked for, except any that an order of spins or orbitals brings, so the crystal may be unstable against one.", "The values with spin–orbit coupling rest on a further run, with no atom moved. All the others leave it out. In our tests on six compounds, our DFT code and VASP differed by 0.01 eV per atom on average in the coupling's effect on the formation energy.", "The hull is built from a list of measured and predicted phases of these elements, in the same method. Most of those were relaxed by a learned potential and then loosely by DFT, which in a few left the potential's cell as it was.", "Without spin–orbit coupling, which lowers free atoms of Tl, Pb, Bi and Po, the cohesive energy is too high.", "The formation energy is relative to hcp Tl and solid Br₂.", "Without spin–orbit coupling, the gap in r²SCAN+rVV10 of a halide of Tl or Pb is typically about 10% too narrow.", "With spin–orbit coupling a gap in r²SCAN+rVV10 is usually too narrow, so it needn't be nearer the real one than the gap without."], "structure": {"cell": {"a": 3.946}, "sites": [["Tl", "1a", 0, 0, 0], ["Br", "1b", 0.5, 0.5, 0.5]], "relaxed_in": "r²SCAN+rVV10", "before_relaxation": {"source": "a measured one from the Crystallography Open Database", "space_group": "Pm-3m", "cell": {"a": 3.98}, "sites": [["Tl", "1a", 0, 0, 0], ["Br", "1b", 0.5, 0.5, 0.5]]}}, "values": {"formation_energy_eV_per_atom": -0.954, "energy_above_hull_meV_per_atom": 0, "cohesive_energy_eV_per_atom": 2.87, "band_gap_eV": 2.17, "gap_is_direct": true, "least_direct_gap_eV": 2.17, "density_g_per_cm3": 7.68, "volume_Å3_per_atom": 30.73, "magnetic_order": "none", "formation_energy_with_spin_orbit_eV_per_atom": -0.868, "band_gap_with_spin_orbit_eV": 1.42, "least_direct_gap_with_spin_orbit_eV": 1.96, "dimensions_of_bonding": 3, "is_polar": false, "nearest_neighbours_Å": {"Tl–Br": 3.42}, "neighbours": {"Tl": "8 Br at 3.42 Å [TlBr₈ cube]", "Br": "8 Tl at 3.42 Å"}, "shortest_distances_of_other_pairs_Å": {"Tl–Tl": 3.95}, "lowest_mixture_of_other_formulas": [{"formula": "Tl5Br6", "space_group": "C2/m", "share_of_atoms": 0.917, "formation_energy_eV_per_atom": -0.818, "structure_is_from": "Alexandria"}, {"formula": "Tl", "share_of_atoms": 0.083}], "energy_above_that_mixture_meV_per_atom": -204}, "measured": ["Measured at an unlisted temperature: a = 3.980 Å (Wyckoff, Crystal Structures, volume 1, 1963; COD 9008825). The relaxed volume is 2.5% smaller.", "The measured band gap is 2.63 eV, an indirect gap, as the indirect exciton's energy, at an unstated temperature, from luminescence excitation spectra, on a single crystal, taken here to be of the form with space group Pm-3m (Shimizu et al., Journal of the Physical Society of Japan, 1974).", "The measured least direct gap is 3.05 eV, at an unstated temperature (quoted by Mir et al., Chemical Science, 2017).", "The measured binding energy of the exciton is 0.023 ± 0.005 eV, for the indirect exciton, by optical absorption, on a purified sample (Nakahara et al., Journal of the Physical Society of Japan, 1974).", "The measured melting point is 733 K, by differential scanning calorimetry (Salamon-Baran et al., ACS Omega, 2024).", "The measured static permittivity is 30.6, at 290 K (quoted by Du and Singh, arXiv:1001.5458, 2010).", "The measured electronic permittivity is 5.64, at 2 K (quoted by Du and Singh, arXiv:1001.5458, 2010).", "The measured refractive index is 2.35, for light of 750 nm (quoted by Ballard et al., University of Michigan Report 2389-11-S, 1959).", "The measured electron mobility is 27 cm²/(V s), the highest of values from 20 to 27, at room temperature, by time of flight, on crystals grown by the Bridgman method (Suzuki et al., IEEE Transactions on Nuclear Science, 2015).", "The measured activation energy for migration of its Br atoms is 0.25 eV, an effective barrier for vacancies that may be paired (quoted by Rocha Leão and Lordi, Physical Review B, 2013).", "The measured activation energy for migration of its Tl atoms is 0.56 eV, an effective barrier for vacancies that may be paired (quoted by Rocha Leão and Lordi, Physical Review B, 2013).", "A measured gap includes the effects of vibrations and of spin–orbit coupling, which usually narrow it, and an optical one is lower again by the exciton's binding. Where the gap is indirect, a value that isn't said to be direct or indirect may be the lowest direct gap.", "Measured: band gap 2.68 eV (CsCl type, indirect).", "Measured: band gap 2.66 eV (CsCl structure, 4.2 K, indirect, X6+ to R6-).", "Measured: band gap 2.68 eV.", "Measured: cohesive energy 2.4 eV per atom.", "Measured: cohesive energy 2.389 eV per atom (CsCl type).", "Measured: density 7.55 g/cm³ (cubic).", "Measured: density 7.54 g/cm³.", "Measured: density 7.57 g/cm³ (single crystal, 293 K).", "Measured: formation enthalpy -173.2 kJ/mol (298.15 K).", "Measured: formation enthalpy -173.2 kJ/mol, or -0.8975 eV/atom (298.15 K).", "Measured: formation enthalpy -41.4 kcal/mol (single crystal, 298 K).", "Measured: smallest direct gap 3.05 eV (optical).", "Measured: smallest direct gap 3.02 eV.", "Measured: volume 31.52 Å³/atom (diffraction)."], "notes_on_the_results": {"notes": ["Through its 8 Br, Tl shares faces with 6 Tl, edges with 12 Tl, and corners with 8 Tl.", "Another structure of this formula, one from the Materials Project in space group Cmcm, lies 9 meV per atom above the crystal.", "The relaxed crystal is itself among the listed phases, one from the Materials Project, and the Materials Project or the COD lists a sample in its space group.", "No moments survive from a start with parallel spins.", "The band gap is direct, at X."]}, "run_times": {"relaxation_and_ground_state": ["Our DFT code, r²SCAN+rVV10 single point, 2 runs (2 atoms): 4 s (128 k-points, spin-polarised) and 7 s (5×5×5 k-mesh) on 4 vCPUs (Intel Xeon).", "Our DFT code, r²SCAN+rVV10 relaxation, 2 runs (2 atoms): 7 s (128 k-points, 5 steps) and 10 s (686 k-points, 4 steps) on 4 vCPUs (Intel Xeon).", "Our DFT code, r²SCAN+rVV10 single point with band energies, 2 runs (2 atoms, 128 k-points): 6 s (bands at 45 k-points) and 6 s (bands at 6 k-points) on 4 vCPUs (Intel Xeon).", "Our DFT code, r²SCAN+rVV10+SOC single point with band energies, 2 runs (2 atoms, 5×5×5 k-mesh): 8 s (bands at 9 k-points) and 8 s (with a search for the band edges over many further k-points) on 4 vCPUs (Intel Xeon).", "Together these used 3.7 vCPU-minutes."]}}